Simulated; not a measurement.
{"formula": "BaIn6Bi2", "space_group": "P4/mmm", "property": "optical response and colour of a metal", "method": {"name": "r²SCAN+rVV10", "program": "dft", "known_error": "In our tests on 21 metals, its reflectance near 633 nm missed the measured one by 4 percentage points in the median, but by 19 to 28 in copper, TiN and AuAl₂, and in an earlier test by 38 in VN."}, "notes": ["The spectrum is that of independent particles, without local fields or spin–orbit coupling. The free electrons' damping isn't calculated, but taken as 0.1 eV. The transitions between bands are smeared by 0.1 eV, and their lifetimes, which would smooth peaks and dips, are left out.", "A reflectance is a flat surface's at normal incidence, and the colour is that of its mirror reflection in daylight. They and ε are means over polarisations. The film is free-standing and has that mean ε, and the sunlight is AM1.5G. The sphere is far smaller than the wavelength, and a value for a range is a mean over photon energy. The dip is the lowest clear local minimum from 390 to 750 nm, and its place is only rough.", "The lowest plasmon is taken as the first energy at which ε₁ rises through zero with an ε₂ under 2, or under 5 if that zero is sharp. The strongest peak of energy loss can lie far higher. Over 8 eV ε₁ often grazes zero, so the plasmon can be many eV wide, and another zero could have counted. Its energy hasn't been tested against measurement."], "values": {"unscreened_plasma_energy_of_free_electrons_eV": 4.91, "polarisation_of_plasmon_and_onset": "none, as they are those of the mean ε", "lowest_plasmon_eV": 10.63, "interband_onset_eV": null, "reflectance_percent": {"450 nm": 72, "550 nm": 73, "633 nm": 75, "650 nm": 75}, "permittivity_at_633_nm": {"ε1": -23, "ε2": 28}, "dip_in_reflectance": {"wavelength_nm": 420, "reflectance_percent": 71}, "interband_ε2": {"0.5 eV": 86, "0.75 eV": 76, "1 eV": 60, "1.25 eV": 52, "1.5 eV": 45, "2 eV": 27, "3 eV": 12, "5 eV": 2.8}, "plasmonic_quality_−ε1/ε2_at_633_nm": 0.81, "colour_CIELAB": {"L*": 89, "a*": 0, "b*": 1, "C*": 1}, "sunlight_absorbed_by_an_opaque_piece_percent": 26, "daylight_through_a_10_nm_film_percent": 15, "width_of_hyperbolic_range_eV": 0.0, "absorption_of_a_small_sphere_in_water_um2_per_um3": {"400 to 700 nm": 10, "700 to 1350 nm": 2.8}, "mean_interband_ε2_from_800_to_2500_nm": 61}, "structure": {"cell": {"a": 4.703, "c": 12.351}, "sites": [["Ba", "1a", 0, 0, 0], ["In", "1b", 0, 0, 0.5], ["In", "1d", 0.5, 0.5, 0.5], ["In", "4i", 0, 0.5, 0.3079], ["Bi", "2h", 0.5, 0.5, 0.1287]], "relaxed_in": "r²SCAN+rVV10", "starting_structure": "a calculated one from the Alexandria database"}, "ground_state": {"method": "r²SCAN+rVV10", "program": "dft", "energy_above_hull_meV_per_atom": 73, "magnetic_order": "none"}, "notes_on_the_results": {"notes": ["The free electrons' plasma energy is 4.91 eV (4.9 across c and 5.0 along c). With the transitions between bands, the lowest plasmon lies at 10.63 eV, where the mean ε₁ rises through zero and ε₂, with the free electrons' part, is 0.27.", "The mean ε₂ of the transitions between bands is already over 1 at 0.3 eV, the lowest energy that is looked at, so no onset is given. A clear window, in which it stays under 1 just above the plasmon, is looked for only where the plasmon lies under 5 eV.", "At 633 nm, depending on the polarisation, it reflects 72% across c and 80% along c, a contrast of 8 points.", "The absorption of a small sphere of it in water has no strong, clear peak between 0.5 and 5 eV, but rises to 127 μm² per μm³ by 5 eV. The sphere's plasmon needs ε₁ near −3.5 and a small ε₂."]}, "run_times": {"this_property": ["r²SCAN+rVV10 single point with independent-particle optics (9 atoms, 256 k-points, 128-point k-mesh for the optics, 140 bands, k·p interpolation between the k-points): 3.3 min on 4 vCPUs (Intel Xeon)."]}}